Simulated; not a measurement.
{"material": "Ni5Ga3Sn2", "space_group": "Cmcm (63)", "method": "Plane-wave PAW DFT in our DFT code, on a perfect, fully ordered crystal, which may really be disordered, or stable only at another pressure or temperature. The main method, r²SCAN, relaxed it at 0 K within its space group, and searched its primitive cell for a lower electronic or magnetic state. Its Fermi surface is in r²SCAN, PBEsol, LAK (the meta-GGA of Lebeda, Aschebrock and Kümmel), HSE06 and r²SCAN with spin–orbit coupling, all from that structure and any moments, with no further search. Spin–orbit coupling is left out unless it's named. The interpolated bands were cut into sheets at a row of energies, for a thermal mean at 295 K, and Chambers's formula was summed over the electrons' semiclassical orbits on them, without magnetic breakdown. Except in any section on phonons, the scattering isn't calculated. Every state is assumed to have either the same mean free path λ or the same relaxation time, whose size then cancels from the weak-field Hall coefficient. In r²SCAN, PBEsol, LAK, HSE06 and r²SCAN with spin–orbit coupling the sheets are the program's coarser ones, since the run with the usual ones failed. The Hall tensors for assumed scattering in r²SCAN, PBEsol, LAK, HSE06 and r²SCAN with spin–orbit coupling, at 295 K, and any bands' parts of them, come instead from further runs, in which our own code summed the weak-field limit of Chambers's formula over the sheets' triangles, with no orbits. Those sheets were cut at the usual accuracy, though in r²SCAN, PBEsol, LAK, HSE06 and r²SCAN with spin–orbit coupling without the program's optional refinement.", "definitions": "The Hall tensor R is that of E = (R B) × J, and is negative for electrons. Its mean is a third of its trace. The Hall density is 1/|eR|, from that mean, and counts the carriers only for a single round pocket. ρλ is the resistivity times an equal path, and its mean is that of the mean conductivity. The Hall mobility is the size of the mean R over the mean resistivity, so in an anisotropic metal it mixes directions. It's left out where the anisotropy is extreme, or puts it above the mobility for every choice of axes. The ballistic conductance is per area of the named plane. x lies along a, y in the plane of a and b, and z at right angles to both.", "tests": "Our tests, as shares of a Hall tensor's largest component (or of 0.5e-10 m³/C, if that is more), for assumed scattering: in the main method, finer meshes and sheets moved about 4,000 metals' tensors at 0 K by a median 0.3%, about one in 100 by over 10%, and the worst by 56%. Our own sum over the triangles stands in for the orbits where the usual sheets failed, where ρλ differs over tenfold between directions, or where the tensors at 0 and 295 K lie very far apart. In PBEsol, VASP with BoltzTraP2 repeated 131 cells of up to 8 atoms within a median 2.5% for equal paths and 5% for equal times, though a tenth were over about 20% off, and the worst 73%. The finer settings moved the mean transverse magnetoresistance at 100 T nm by a median 0.3% of itself and up to 20%, where it's over 0.001%. HSE06's k-mesh is twice as coarse as the others', and neither it nor the phonons' meshes were tested.", "lab_check": "Our Hall coefficients missed their lab check, which was fixed beforehand for equal paths. In 15 nonmagnetic compounds at room temperature, two of them silicides and none an aluminide, the main method's differed from the measured ones by a median 59%, with one sign wrong, and 5 of 14 elements' signs were wrong too. For equal times the compounds' differed by 57%, with no sign wrong. With the phonons' own scattering they differed by 39%, with no sign wrong, in the 14 that gave a value. Most of the measurements are of films or were read off figures, and three doubtful ones were left out. Other studies of three of our worst misses, which we looked for only afterwards, differ from those used by up to tenfold and lie nearer to ours, so these figures may overstate our errors up to twofold.", "doubts": ["Some of these results are doubtful; see the notes after them."], "with_the_phonons'_scattering": "Its phonons weren't calculated, so its stability is unchecked too.", "Hall_coefficient_at_295_K_for_assumed_scattering_1e-10_m3_C": {"r²SCAN": {"equal_mean_free_paths": {"field along a": 3.32, "field along b": 0.06, "field along c": 0.313, "mean": 1.23}, "equal_relaxation_times": {"field along a": 2.66, "field along b": 0.722, "field along c": 1.24, "mean": 1.54}}, "PBEsol": {"equal_mean_free_paths": {"field along a": 2.88, "field along b": 0.132, "field along c": 0.289, "mean": 1.1}, "equal_relaxation_times": {"field along a": 2.54, "field along b": 0.785, "field along c": 1.19, "mean": 1.5}}, "LAK": {"equal_mean_free_paths": {"field along a": 4.07, "field along b": -0.132, "field along c": 0.307, "mean": 1.41}, "equal_relaxation_times": {"field along a": 2.87, "field along b": 0.51, "field along c": 1.23, "mean": 1.53}}, "HSE06": {"equal_mean_free_paths": {"field along a": 2.34, "field along b": 0.298, "field along c": 0.355, "mean": 0.999}, "equal_relaxation_times": {"field along a": 1.61, "field along b": 0.585, "field along c": 1.07, "mean": 1.09}}, "r²SCAN with spin–orbit coupling": {"equal_mean_free_paths": {"field along a": 3.2, "field along b": 0.033, "field along c": 0.218, "mean": 1.15}, "equal_relaxation_times": {"field along a": 2.46, "field along b": 0.653, "field along c": 1.23, "mean": 1.45}}}, "its_mean_for_equal_paths": {"sign": "All 5 methods with a value have it positive, though they share that assumption.", "range_across_methods_1e-10_m3_C": 0.411, "as_percent_of_their_mean_size": 35.0}, "from_that_mean": {"r²SCAN": {"sign": "as of holes", "Hall_density_1e22_per_cm3": 5.07, "Hall_density_per_atom": 0.714, "Hall_mobility_for_each_nm_of_path_cm2_V_s": 0.935}, "PBEsol": {"sign": "as of holes", "Hall_density_1e22_per_cm3": 5.67, "Hall_density_per_atom": 0.799, "Hall_mobility_for_each_nm_of_path_cm2_V_s": 0.844}, "LAK": {"sign": "as of holes", "Hall_density_1e22_per_cm3": 4.41, "Hall_density_per_atom": 0.622, "Hall_mobility_for_each_nm_of_path_cm2_V_s": 1.06}, "HSE06": {"sign": "as of holes", "Hall_density_1e22_per_cm3": 6.25, "Hall_density_per_atom": 0.881, "Hall_mobility_for_each_nm_of_path_cm2_V_s": 0.797}, "r²SCAN with spin–orbit coupling": {"sign": "as of holes", "Hall_density_1e22_per_cm3": 5.43, "Hall_density_per_atom": 0.765, "Hall_mobility_for_each_nm_of_path_cm2_V_s": 0.865}}, "by_band_in_r²SCAN_for_equal_paths": {"about": "The bands near the Fermi level, upwards in energy, but for those with next to no part. Two that a screw axis sticks together on a face of the zone count as one.", "bands": [{"percent_of_the_conductivity": 5.9, "part_of_the_mean_Hall_coefficient_1e-10_m3_C": 1.36}, {"percent_of_the_conductivity": 32.3, "part_of_the_mean_Hall_coefficient_1e-10_m3_C": 0.467}, {"percent_of_the_conductivity": 22.7, "part_of_the_mean_Hall_coefficient_1e-10_m3_C": -0.068}, {"percent_of_the_conductivity": 33.9, "part_of_the_mean_Hall_coefficient_1e-10_m3_C": 0.303}, {"percent_of_the_conductivity": 5.3, "part_of_the_mean_Hall_coefficient_1e-10_m3_C": -0.833}]}, "magnetoresistance": {"about": "The rise of the resistivity in a field, in % and to no finer than 0.001, for equal paths. It depends only on the field times the path. A mean is over fields and currents along x, y and z. These values have no lab check.", "transverse_mean": {"r²SCAN": {"100 T nm": 3.0, "1000 T nm": 59.0}, "PBEsol": {"100 T nm": 3.1, "1000 T nm": 60.0}, "LAK": {"100 T nm": 2.9, "1000 T nm": 58.0}, "HSE06": {"100 T nm": 3.4, "1000 T nm": 63.0}, "r²SCAN with spin–orbit coupling": {"100 T nm": 3.6, "1000 T nm": 70.0}}, "longitudinal_mean": {"r²SCAN": {"100 T nm": 1.7, "1000 T nm": 23.0}, "PBEsol": {"100 T nm": 1.8, "1000 T nm": 23.0}, "LAK": {"100 T nm": 1.5, "1000 T nm": 21.0}, "HSE06": {"100 T nm": 2.0, "1000 T nm": 25.0}, "r²SCAN with spin–orbit coupling": {"100 T nm": 1.6, "1000 T nm": 21.0}}, "in_r²SCAN_at_100_T_nm": {"field along x": {"current along x": 0.61, "current along y": 3.6, "current along z": 2.7}, "field along y": {"current along x": 0.8, "current along y": 2.0, "current along z": 4.1}, "field along z": {"current along x": 1.4, "current along y": 5.6, "current along z": 2.5}}}, "Fermi_surface": {"r²SCAN": {"rho_lambda_1e-16_ohm_m2": {"along a": 9.11, "along b": 15.5, "along c": 18.6, "mean": 13.2}, "mean_speed_1e5_m_s": 5.71, "ballistic_conductance_1e15_S_m2": {"(001)": 0.453, "(100)": 0.698, "(010)": 0.502, "(110)": 0.7, "(101)": 0.689, "(011)": 0.494, "(111)": 0.681}}, "PBEsol": {"rho_lambda_1e-16_ohm_m2": {"along a": 9.07, "along b": 15.5, "along c": 18.2, "mean": 13.1}, "mean_speed_1e5_m_s": 5.46, "ballistic_conductance_1e15_S_m2": {"(001)": 0.46, "(100)": 0.704, "(010)": 0.504, "(110)": 0.704, "(101)": 0.694, "(011)": 0.5, "(111)": 0.685}}, "LAK": {"rho_lambda_1e-16_ohm_m2": {"along a": 9.16, "along b": 15.8, "along c": 19.2, "mean": 13.4}, "mean_speed_1e5_m_s": 5.66, "ballistic_conductance_1e15_S_m2": {"(001)": 0.441, "(100)": 0.69, "(010)": 0.495, "(110)": 0.693, "(101)": 0.682, "(011)": 0.483, "(111)": 0.673}}, "HSE06": {"rho_lambda_1e-16_ohm_m2": {"along a": 8.89, "along b": 14.5, "along c": 17.3, "mean": 12.5}, "mean_speed_1e5_m_s": 7.8, "ballistic_conductance_1e15_S_m2": {"(001)": 0.484, "(100)": 0.721, "(010)": 0.532, "(110)": 0.724, "(101)": 0.713, "(011)": 0.526, "(111)": 0.706}}, "r²SCAN with spin–orbit coupling": {"rho_lambda_1e-16_ohm_m2": {"along a": 9.09, "along b": 15.8, "along c": 19.1, "mean": 13.3}, "mean_speed_1e5_m_s": 5.64, "ballistic_conductance_1e15_S_m2": {"(001)": 0.442, "(100)": 0.697, "(010)": 0.495, "(110)": 0.697, "(101)": 0.687, "(011)": 0.486, "(111)": 0.678}}}, "at_0_K": {"Hall_coefficient_1e-10_m3_C": {"r²SCAN": {"equal_mean_free_paths": {"field along a": 3.1, "field along b": 0.038, "field along c": 0.34, "mean": 1.16}, "equal_relaxation_times": {"field along a": 2.64, "field along b": 0.766, "field along c": 1.26, "mean": 1.56}}}, "largest_change_of_a_component_with_finer_meshes_and_sheets_in_r²SCAN": {"equal_mean_free_paths": {"1e-10_m3_C": 0.012, "percent_of_the_largest_component": 0.4}, "equal_relaxation_times": {"1e-10_m3_C": 0.006, "percent_of_the_largest_component": 0.2}}}, "copper_calculated_likewise": {"Hall_coefficient_at_295_K_1e-10_m3_C": {"with_the_phonons'_scattering": {"r²SCAN": -0.399, "PBEsol": -0.389, "RPBE": -0.477}, "equal_mean_free_paths": {"r²SCAN": -0.357, "PBEsol": -0.358, "LAK": -0.35, "HSE06": -0.375}, "equal_relaxation_times": {"r²SCAN": -0.452, "PBEsol": -0.453, "LAK": -0.444, "HSE06": -0.472}}, "transverse_magnetoresistance_at_100_T_nm_percent": {"r²SCAN": 0.027, "PBEsol": 0.027, "LAK": 0.027, "HSE06": 0.028}}, "structure_in_r²SCAN": {"conventional_cell": {"lengths_A": [4.0765, 12.1801, 11.355], "angles_deg": [90.0, 90.0, 90.0]}, "primitive_vectors_A": [[2.0383, -6.0901, 0.0], [2.0383, 6.0901, 0.0], [0.0, 0.0, 11.355]], "fractional_sites": [["Ni", 0.6623, 0.3377, 0.25], ["Ni", 0.3377, 0.6623, 0.75], ["Ni", 0.8416, 0.1584, 0.1224], ["Ni", 0.1584, 0.8416, 0.6224], ["Ni", 0.8416, 0.1584, 0.3776], ["Ni", 0.1584, 0.8416, 0.8776], ["Ni", 0.5186, 0.4814, 0.6194], ["Ni", 0.4814, 0.5186, 0.1194], ["Ni", 0.5186, 0.4814, 0.8806], ["Ni", 0.4814, 0.5186, 0.3806], ["Ga", 0.0, 0.0, 0.0], ["Ga", 0.0, 0.0, 0.5], ["Ga", 0.6687, 0.3313, 0.0248], ["Ga", 0.3313, 0.6687, 0.5248], ["Ga", 0.6687, 0.3313, 0.4752], ["Ga", 0.3313, 0.6687, 0.9752], ["Sn", 0.2938, 0.7062, 0.25], ["Sn", 0.7062, 0.2938, 0.75], ["Sn", 0.0336, 0.9664, 0.25], ["Sn", 0.9664, 0.0336, 0.75]]}, "notes_on_the_results": {"doubts": ["In HSE06 the program warned of a possible lower state, with a gap or unpaired spins, though true metals can get that warning too. None was searched for.", "In r²SCAN its ρλ differs 2-fold between directions, so a polycrystal's Hall coefficient can lie far from this mean."]}, "run_times": ["r²SCAN relaxation of the crystal, with a search for lower electronic states, in our DFT code (20 atoms): 637 s on 32 vCPUs (AMD EPYC).", "r²SCAN Fermi sheets at 295 K, with their orbits in a magnetic field, in our DFT code, in which at least one calculation stopped for want of memory: 547 s on 16 vCPUs (AMD EPYC 9755).", "r²SCAN Fermi sheets at 295 K, with their orbits in a magnetic field, in our DFT code (20 atoms): 415 s on 16 vCPUs (Intel Xeon).", "r²SCAN Fermi sheets at 0 K, with their orbits in a magnetic field, in our DFT code, 2 runs (20 atoms): 239 to 335 s each on 16 vCPUs (Intel Xeon).", "PBEsol Fermi sheets at 295 K, with their orbits in a magnetic field, in our DFT code, in which at least one calculation stopped for want of memory: 643 s on 16 vCPUs (AMD EPYC 9755).", "PBEsol Fermi sheets at 295 K, with their orbits in a magnetic field, in our DFT code (20 atoms): 164 s on 16 vCPUs (AMD EPYC).", "LAK Fermi sheets at 295 K, with their orbits in a magnetic field, in our DFT code, in which at least one calculation stopped for want of memory: 282 s on 16 vCPUs (AMD EPYC).", "LAK Fermi sheets at 295 K, with their orbits in a magnetic field, in our DFT code (20 atoms): 401 s on 16 vCPUs (Intel Xeon).", "HSE06 Fermi sheets at 295 K, with their orbits in a magnetic field, in our DFT code, in which at least one calculation stopped for want of memory: 905 s on 16 vCPUs (Intel Xeon).", "HSE06 Fermi sheets at 295 K, with their orbits in a magnetic field, in our DFT code (20 atoms): 648 s on 16 vCPUs (Intel Xeon).", "r²SCAN with spin–orbit coupling Fermi sheets at 295 K, with their orbits in a magnetic field, in our DFT code, in which at least one calculation stopped for want of memory, 2 runs: 200 to 312 s each on 16 vCPUs (AMD EPYC, Intel Xeon).", "r²SCAN with spin–orbit coupling Fermi sheets at 295 K, with their orbits in a magnetic field, in our DFT code (20 atoms): 266 s on 32 vCPUs (AMD EPYC).", "r²SCAN Fermi sheets at 295 K, for the sum over their triangles, in our DFT code (20 atoms): 120 s on 16 vCPUs (AMD EPYC).", "PBEsol Fermi sheets at 295 K, for the sum over their triangles, in our DFT code (20 atoms): 106 s on 16 vCPUs (AMD EPYC).", "LAK Fermi sheets at 295 K, for the sum over their triangles, in our DFT code (20 atoms): 124 s on 16 vCPUs (AMD EPYC).", "HSE06 Fermi sheets at 295 K, for the sum over their triangles, in our DFT code (20 atoms): 458 s on 16 vCPUs (Intel Xeon).", "r²SCAN with spin–orbit coupling Fermi sheets at 295 K, for the sum over their triangles, in our DFT code, in which at least one calculation stopped for want of memory: 341 s on 16 vCPUs (Intel Xeon).", "r²SCAN with spin–orbit coupling Fermi sheets at 295 K, for the sum over their triangles, in our DFT code (20 atoms): 321 s on 32 vCPUs (AMD EPYC)."]}